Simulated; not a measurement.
{"formula": "KNb3O6(TeO3)2", "space_group": "Pbcm", "property": "band gap", "method": {"name": "HSE06, without phonons or spin–orbit coupling, but for the values that name the coupling", "program": "dft", "known_error": "In our tests on 25 oxides of early transition metals to which it gave 2 to 4 eV, HSE06 missed the measured gap, mostly an edge of absorption, by 0.4 eV on average, and was usually too wide."}, "notes": ["The change that spin–orbit coupling makes to the gap is from HSE06 made self-consistent with it.", "Coordinates of k are in the reciprocal axes of the conventional cell."], "values": {"band_gap_eV": 3.87, "gap_type": "indirect", "valence_top_at": "zone-boundary point k = (0.5, 0, 0)", "conduction_bottom_at": "Γ", "least_direct_gap_eV": 3.95, "least_direct_gap_at": "zone-boundary point k = (0.5, 0, 0)", "band_gap_with_spin_orbit_eV": 3.86, "least_direct_gap_with_spin_orbit_eV": 3.94}, "structure": {"cell": {"a": 4.019, "b": 14.945, "c": 17.484}, "sites": [["K", "4d", 0.233, 0.0719, 0.25], ["Nb", "4d", 0.2351, 0.7937, 0.25], ["Nb", "8e", 0.2328, 0.6501, 0.0697], ["Te", "8e", 0.3846, 0.0865, 0.5974], ["O", "4c", 0.7063, 0.25, 0], ["O", "4d", 0.2145, 0.3006, 0.25], ["O", "8e", 0.2142, 0.1458, 0.0679], ["O", "8e", 0.2839, 0.5664, 0.5232], ["O", "8e", 0.2902, 0.7075, 0.1682], ["O", "8e", 0.2898, 0.6035, 0.6736], ["O", "8e", 0.2999, 0.531, 0.1298]], "relaxed_in": "r²SCAN", "starting_structure": "a calculated one from the Materials Project"}, "ground_state": {"method": "r²SCAN", "program": "dft", "energy_above_hull_meV_per_atom": 0, "band_gap_eV": 2.97, "band_gap_with_spin_orbit_eV": 2.96, "magnetic_order": "none"}, "run_times": {"this_property": ["HSE06 single point with band energies (72 atoms, 6 k-points, bands at 8 k-points): 97 s on 32 vCPUs (Intel Xeon).", "HSE06 single point (72 atoms, 4 k-points): 58 s on 32 vCPUs (Intel Xeon).", "HSE06+SOC single point (72 atoms, 4 k-points): 7.1 min on 32 vCPUs (Intel Xeon).", "Together these used 5.2 vCPU-hours."]}}